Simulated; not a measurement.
{"series": "Ru adatoms on Ru(0001), with a solute in a quarter of its top layer", "what_changes": "the solute", "about": "These values are gathered from the members' own records, and the series may have further members that aren't given here. A pair of members is compared in the methods that have both. The methods disagree on it if two put it in opposite orders, each by more than any stated margin, and it's otherwise too close to tell if one is within that margin. Signs are counted likewise. A percentage is null where the mean size is within the margin. Agreement between methods doesn't show that they're right.", "quantities": [{"quantity": "barrier for hopping, in the easiest direction, in eV", "methods_and_checks": [{"for": ["none"], "about": "Plane-wave PAW in the DFT code. Sites and paths were searched on a learned potential that was corrected to each member's first method, and were converged in every semilocal one, while any hybrid's values are single points. A barrier for hopping is the highest saddle on the lowest route that was found from the adatom's lowest site to a copy of it, less that site's energy. On flat faces, mostly of metals, r²SCAN+rVV10's barriers have a median error of 26% against 87 measurements, which misses our mark of 20%."}, {"for": ["Mg", "Al", "Si", "Ti", "Cr", "Mn", "Co", "Ni", "Cu", "Zn", "Ga", "Ge", "Zr", "Mo", "Pd", "Ag", "In", "Sn", "Sb", "Ta", "W", "Ir", "Pt", "Au", "Pb", "Bi"], "about": "Plane-wave PAW in the DFT code. Sites and paths were searched on a learned potential that was corrected to each member's first method, and were converged in every semilocal one, while any hybrid's values are single points. A barrier for hopping is the highest saddle on the lowest route that was found from the adatom's lowest site to a copy of it, less that site's energy. On flat faces, mostly of metals, r²SCAN+rVV10's barriers have a median error of 26% against 87 measurements, which misses our mark of 20%. No strained, capped, alloyed or partly covered metal was among them."}], "members": [{"member": "none", "note": "Its own record lists a doubt.", "r²SCAN+rVV10": 0.437, "PBEsol": 0.582, "RPBE": 0.524}, {"member": "Mg", "note": "Its own record lists a doubt.", "PBEsol": 1.925, "r²SCAN+rVV10": 1.722, "RPBE": 1.716}, {"member": "Al", "note": "Its own record lists a doubt.", "PBEsol": 0.775, "r²SCAN+rVV10": 0.601, "RPBE": 0.649}, {"member": "Si", "note": "Its own record lists a doubt.", "PBEsol": 1.015, "r²SCAN+rVV10": 0.952, "RPBE": 0.962}, {"member": "Ti", "r²SCAN+rVV10": 0.701, "PBEsol": 0.732, "RPBE": 0.645}, {"member": "Cr", "note": "Its own record lists a doubt.", "PBEsol": 0.938, "r²SCAN+rVV10": 0.37, "RPBE": 0.597}, {"member": "Mn", "PBEsol": 0.598, "r²SCAN+rVV10": 0.9, "RPBE": 0.749}, {"member": "Co", "PBEsol": 0.646, "r²SCAN+rVV10": 0.561, "RPBE": 0.581}, {"member": "Ni", "r²SCAN+rVV10": 0.707, "PBEsol": 0.93, "RPBE": 0.903}, {"member": "Cu", "note": "Its own record lists a doubt.", "r²SCAN+rVV10": 1.074, "PBEsol": 1.305, "RPBE": 1.271}, {"member": "Zn", "note": "Its own record lists a doubt.", "PBEsol": 1.384, "r²SCAN+rVV10": 1.043, "RPBE": 1.299}, {"member": "Ga", "note": "Its own record lists a doubt.", "PBEsol": 0.803, "r²SCAN+rVV10": 0.537, "RPBE": 0.73}, {"member": "Ge", "note": "Its own record lists a doubt.", "PBEsol": 0.572, "r²SCAN+rVV10": 0.456, "RPBE": 0.504}, {"member": "Zr", "r²SCAN+rVV10": 1.257, "PBEsol": 1.316, "RPBE": 1.155}, {"member": "Mo", "r²SCAN+rVV10": 0.47, "PBEsol": 0.618, "RPBE": 0.61}, {"member": "Pd", "r²SCAN+rVV10": 1.248, "PBEsol": 1.507, "RPBE": 1.382}, {"member": "Ag", "note": "Its own record lists a doubt.", "PBEsol": 1.982, "r²SCAN+rVV10": 1.667, "RPBE": 1.846}, {"member": "In", "note": "Its own record lists a doubt.", "PBEsol": 1.445, "r²SCAN+rVV10": 1.223, "RPBE": 1.291}, {"member": "Sn", "note": "Its own record lists a doubt.", "PBEsol": 0.967, "r²SCAN+rVV10": 0.852, "RPBE": 0.85}, {"member": "Sb", "note": "Its own record lists a doubt.", "PBEsol": 0.675, "r²SCAN+rVV10": 0.566, "RPBE": 0.59}, {"member": "Ta", "note": "Its own record lists a doubt.", "r²SCAN+rVV10": 0.537, "PBEsol": 0.595, "RPBE": 0.469}, {"member": "W", "note": "Its own record lists a doubt.", "r²SCAN+rVV10": 0.524, "PBEsol": 0.638, "RPBE": 0.653}, {"member": "Ir", "note": "Its own record lists a doubt.", "r²SCAN+rVV10": 0.365, "PBEsol": 0.617, "RPBE": 0.498}, {"member": "Pt", "r²SCAN+rVV10": 0.849, "PBEsol": 1.144, "RPBE": 1.003}, {"member": "Au", "note": "Its own record lists a doubt.", "r²SCAN+rVV10": 1.392, "PBEsol": 1.675, "RPBE": 1.521}, {"member": "Pb", "note": "Its own record lists a doubt, and the adatom is only metastable on the surface. A rearranged structure has an adsorption energy of -8.44 eV in PBEsol.", "PBEsol": 1.149, "r²SCAN+rVV10": 0.978, "RPBE": 1.139}, {"member": "Bi", "note": "Its own record lists a doubt.", "PBEsol": 1.027, "r²SCAN+rVV10": 0.941, "RPBE": 1.031}], "agreement": {"margin": 0.02, "all methods": {"on_each_member's_sign": {"agree": 27, "disagree": 0}, "on_each_pair's_order": {"agree": 284, "disagree": 42, "too_close_to_tell": 25}}, "PBEsol against r²SCAN+rVV10": {"on_each_member's_sign": {"agree": 27, "disagree": 0}, "on_each_pair's_order": {"agree": 294, "disagree": 35, "too_close_to_tell": 22}, "mean_difference": 0.171, "mean_absolute_difference_as_percent_of_the_mean_size": 22.8, "mean_absolute_difference_in_changes_between_members_as_percent_of_their_mean_size": 35.6}, "RPBE against r²SCAN+rVV10": {"on_each_member's_sign": {"agree": 27, "disagree": 0}, "on_each_pair's_order": {"agree": 304, "disagree": 24, "too_close_to_tell": 23}, "mean_difference": 0.0829, "mean_absolute_difference_as_percent_of_the_mean_size": 13.1, "mean_absolute_difference_in_changes_between_members_as_percent_of_their_mean_size": 27.7}}}, {"quantity": "adsorption energy, in eV", "methods_and_checks": ["Plane-wave PAW in the DFT code. Sites and paths were searched on a learned potential that was corrected to each member's first method, and were converged in every semilocal one, while any hybrid's values are single points. An adsorption energy is from the clean slab and the free atom, and is negative where the atom binds. Against 26 measured adsorption energies of metal atoms, nearly all on metals, r²SCAN+rVV10's median error is 26% (0.53 eV; always guessing the measured median gives 15%), and it binds too strongly in 21. That misses our mark of 10%."], "members": [{"member": "none", "note": "Its own record lists a doubt.", "r²SCAN+rVV10": -5.267, "PBEsol": -6.246, "RPBE": -4.788}, {"member": "Mg", "note": "Its own record lists a doubt.", "PBEsol": -6.816, "r²SCAN+rVV10": -5.801, "RPBE": -5.33}, {"member": "Al", "note": "Its own record lists a doubt.", "PBEsol": -6.233, "r²SCAN+rVV10": -5.177, "RPBE": -4.78}, {"member": "Si", "note": "Its own record lists a doubt.", "PBEsol": -6.453, "r²SCAN+rVV10": -5.323, "RPBE": -5.023}, {"member": "Ti", "r²SCAN+rVV10": -5.684, "PBEsol": -6.687, "RPBE": -5.202}, {"member": "Cr", "note": "Its own record lists a doubt.", "PBEsol": -6.745, "r²SCAN+rVV10": -5.245, "RPBE": -5.035}, {"member": "Mn", "PBEsol": -6.397, "r²SCAN+rVV10": -5.447, "RPBE": -4.967}, {"member": "Co", "PBEsol": -6.352, "r²SCAN+rVV10": -5.407, "RPBE": -4.903}, {"member": "Ni", "r²SCAN+rVV10": -5.399, "PBEsol": -6.424, "RPBE": -4.95}, {"member": "Cu", "note": "Its own record lists a doubt.", "r²SCAN+rVV10": -5.54, "PBEsol": -6.552, "RPBE": -5.079}, {"member": "Zn", "note": "Its own record lists a doubt.", "PBEsol": -6.508, "r²SCAN+rVV10": -5.35, "RPBE": -5.051}, {"member": "Ga", "note": "Its own record lists a doubt.", "PBEsol": -6.105, "r²SCAN+rVV10": -4.893, "RPBE": -4.657}, {"member": "Ge", "note": "Its own record lists a doubt.", "PBEsol": -5.88, "r²SCAN+rVV10": -4.728, "RPBE": -4.425}, {"member": "Zr", "r²SCAN+rVV10": -5.831, "PBEsol": -6.836, "RPBE": -5.353}, {"member": "Mo", "r²SCAN+rVV10": -5.422, "PBEsol": -6.433, "RPBE": -4.99}, {"member": "Pd", "r²SCAN+rVV10": -5.467, "PBEsol": -6.469, "RPBE": -4.986}, {"member": "Ag", "note": "Its own record lists a doubt.", "PBEsol": -6.668, "r²SCAN+rVV10": -5.664, "RPBE": -5.205}, {"member": "In", "note": "Its own record lists a doubt.", "PBEsol": -6.195, "r²SCAN+rVV10": -5.018, "RPBE": -4.724}, {"member": "Sn", "note": "Its own record lists a doubt.", "PBEsol": -5.775, "r²SCAN+rVV10": -4.625, "RPBE": -4.338}, {"member": "Sb", "note": "Its own record lists a doubt.", "PBEsol": -5.529, "r²SCAN+rVV10": -4.408, "RPBE": -4.101}, {"member": "Ta", "note": "Its own record lists a doubt.", "r²SCAN+rVV10": -5.568, "PBEsol": -6.567, "RPBE": -5.069}, {"member": "W", "note": "Its own record lists a doubt.", "r²SCAN+rVV10": -5.53, "PBEsol": -6.522, "RPBE": -5.091}, {"member": "Ir", "note": "Its own record lists a doubt.", "r²SCAN+rVV10": -5.126, "PBEsol": -6.1, "RPBE": -4.644}, {"member": "Pt", "r²SCAN+rVV10": -5.215, "PBEsol": -6.233, "RPBE": -4.755}, {"member": "Au", "note": "Its own record lists a doubt.", "r²SCAN+rVV10": -5.42, "PBEsol": -6.415, "RPBE": -4.936}, {"member": "Pb", "note": "Its own record lists a doubt, and the adatom is only metastable on the surface. A rearranged structure has an adsorption energy of -8.44 eV in PBEsol.", "PBEsol": -5.96, "r²SCAN+rVV10": -4.759, "RPBE": -4.598}, {"member": "Bi", "note": "Its own record lists a doubt.", "PBEsol": -5.855, "r²SCAN+rVV10": -4.736, "RPBE": -4.426}], "agreement": {"margin": 0.02, "all methods": {"on_each_member's_sign": {"agree": 27, "disagree": 0}, "on_each_pair's_order": {"agree": 301, "disagree": 31, "too_close_to_tell": 19}}, "PBEsol against r²SCAN+rVV10": {"on_each_member's_sign": {"agree": 27, "disagree": 0}, "on_each_pair's_order": {"agree": 304, "disagree": 27, "too_close_to_tell": 20}, "mean_difference": -1.07, "mean_absolute_difference_as_percent_of_the_mean_size": 20.3, "mean_absolute_difference_in_changes_between_members_as_percent_of_their_mean_size": 28.1}, "RPBE against r²SCAN+rVV10": {"on_each_member's_sign": {"agree": 27, "disagree": 0}, "on_each_pair's_order": {"agree": 311, "disagree": 23, "too_close_to_tell": 17}, "mean_difference": 0.394, "mean_absolute_difference_as_percent_of_the_mean_size": 7.5, "mean_absolute_difference_in_changes_between_members_as_percent_of_their_mean_size": 27.0}}}, {"quantity": "barrier for exchange with a surface atom, in eV", "methods_and_checks": ["Plane-wave PAW in the DFT code. Sites and paths were searched on a learned potential that was corrected to each member's first method, and were converged in every semilocal one, while any hybrid's values are single points. In an exchange the adatom takes a surface atom's place, and that atom becomes the adatom. On flat faces, mostly of metals, r²SCAN+rVV10's barriers have a median error of 26% against 87 measurements, which misses our mark of 20%. No strained, capped, alloyed or partly covered metal was among them."], "members": [{"member": "Mg", "note": "Its own record lists a doubt.", "PBEsol": 2.413, "r²SCAN+rVV10": 2.277, "RPBE": 2.297}, {"member": "Si", "note": "Its own record lists a doubt.", "PBEsol": 1.072, "r²SCAN+rVV10": 1.077, "RPBE": 1.008}, {"member": "Ge", "note": "Its own record lists a doubt.", "PBEsol": 0.74, "r²SCAN+rVV10": 0.826, "RPBE": 0.663}, {"member": "Ag", "note": "Its own record lists a doubt.", "PBEsol": 2.21, "r²SCAN+rVV10": 2.046, "RPBE": 1.718}, {"member": "Sb", "note": "Its own record lists a doubt.", "PBEsol": 0.74}, {"member": "Pb", "note": "Its own record lists a doubt, and the adatom is only metastable on the surface. A rearranged structure has an adsorption energy of -8.44 eV in PBEsol.", "PBEsol": 1.393, "r²SCAN+rVV10": 1.253, "RPBE": 1.289}, {"member": "Bi", "note": "Its own record lists a doubt.", "PBEsol": 0.775, "r²SCAN+rVV10": 0.653, "RPBE": 0.668}], "agreement": {"margin": 0.02, "all methods": {"on_each_member's_sign": {"agree": 6, "disagree": 0}, "on_each_pair's_order": {"agree": 14, "disagree": 1}}, "r²SCAN+rVV10 against PBEsol": {"on_each_member's_sign": {"agree": 6, "disagree": 0}, "on_each_pair's_order": {"agree": 14, "disagree": 1}, "mean_difference": -0.0785, "mean_absolute_difference_as_percent_of_the_mean_size": 7.6, "mean_absolute_difference_in_changes_between_members_as_percent_of_their_mean_size": 13.1}, "RPBE against PBEsol": {"on_each_member's_sign": {"agree": 6, "disagree": 0}, "on_each_pair's_order": {"agree": 14, "disagree": 0, "too_close_to_tell": 1}, "mean_difference": -0.16, "mean_absolute_difference_as_percent_of_the_mean_size": 11.2, "mean_absolute_difference_in_changes_between_members_as_percent_of_their_mean_size": 17.4}}}]}